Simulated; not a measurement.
{"formula": "BaF4", "space_group": "P2_1/m", "property": "effective masses", "method": {"name": "r²SCAN without spin–orbit coupling or phonons, as the bare bands' conductivity masses, averaged over each edge's carriers at 300 K", "program": "The DFT code and BoltzTraP2 26.3.1"}, "notes": ["A carrier's mass is the harmonic mean over directions.", "The distance to the next band is the least at one k-point, among the states within 0.1 eV of the edge.", "Values are capped at 50 mₑ. A heavier mass is only rough, and the interpolation's noise can make it far too light.", "The calculated cell is nearly 2 copies of a smaller one. That folds the bands, so the next band can be the same one, brought from another wavevector.", "The remaining notes are on the crystal's structure and ground state.", "The gap of a halide in r²SCAN is typically 25 to 35% too narrow, by our tests."], "caution": "Some of these results are doubtful; see the notes after them.", "values": {"electron_mass_mₑ": 3.6, "electron_masses_by_direction_mₑ": {"at 20° from [101]": 1.2, "along [10−1]": "over 50", "along b": "over 50"}, "electron_density_of_states_mass_mₑ": 29, "effective_density_of_conduction_states_at_300_K_per_cm3": 3.9e+21, "distance_to_the_next_conduction_band_eV": 0.0, "hole_mass_mₑ": 1.1, "hole_masses_by_direction_mₑ": {"at 19° from [101]": 0.39, "along [10−1]": 19, "along b": 20}, "hole_density_of_states_mass_mₑ": 13, "effective_density_of_valence_states_at_300_K_per_cm3": 1.1e+21, "distance_to_the_next_valence_band_eV": 0.0}, "structure": {"cell": {"a": 4.569, "b": 4.696, "c": 6.552, "beta": 92.22}, "sites": [["Ba", "2e", 0.2491, 0.25, 0.2516], ["F", "2e", 0.1072, 0.25, 0.6792], ["F", "2e", 0.3976, 0.25, 0.8244], ["F", "2e", 0.7352, 0.25, 0.4928], ["F", "2e", 0.7657, 0.25, 0.0082]], "relaxed_in": "r²SCAN", "starting_structure": "a calculated one from the Open Quantum Materials Database"}, "ground_state": {"method": "r²SCAN", "program": "dft", "energy_above_hull_meV_per_atom": 12, "magnetic_order": "none"}, "notes_on_the_results": {"notes": ["Electrons: 1.21 mₑ at 20° from [101], 420 along [10−1] and 450 along b, with a harmonic mean of 3.62. Their density-of-states mass, with all bands and valleys, is 28.9 mₑ. At the edge's own wavevector, the next band lies 0.03 eV higher. Among the states within 0.1 eV of the edge, that vertical distance falls to zero.", "The remaining notes are on the crystal's structure and ground state.", "The crystal's structure is within 0.1 Å of space group R-3m.", "The crystal's relaxation began in space group P-1 with 10 atoms in the primitive cell, and ended within 0.03 Å of the higher symmetry of space group P2_1/m."], "on_the_method": {"known_error": "We have no test on bands as narrow as its electrons', whose masses depend strongly on the functional, and whose real carriers often hop as small polarons, while in our tests the holes' masses of nine semiconductors were 13% off HSE06's."}}, "run_times": {"this_property": ["r²SCAN single point with band energies, 5 runs (10 atoms, 64 k-points): from 7 s (bands at 271 k-points) to 14 s (bands at 302 k-points) on 16 vCPUs (AMD EPYC), summing to 55 s.", "r²SCAN single point with band energies (10 atoms, 64 k-points, bands at 2 k-points): 9 s on 4 vCPUs (AMD EPYC).", "BoltzTraP2, band interpolation and Boltzmann transport (10 atoms, 8 bands, 721 irreducible k-points): 17 s on 4 vCPUs (Intel Xeon).", "Together these used 16 vCPU-minutes."]}}